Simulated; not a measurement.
{"formula": "Ba3ZnSb2O9", "space_group": "P-3m1", "property": "band gap", "method": {"name": "HSE06, without phonons or spin–orbit coupling, but for the values that name the coupling", "program": "dft", "known_error": "In our tests on 31 oxides and halides of Zn, Cd, Ga, In, Ge, Sn or Sb, HSE06's gap was nearly always narrower than the measured one, by 0.55 eV on average."}, "notes": ["The change that spin–orbit coupling makes to the gap is from HSE06 made self-consistent with it."], "structure": {"cell": {"a": 5.778, "c": 7.109}, "sites": [["Ba", "1a", 0, 0, 0], ["Ba", "2d", "1/3", "2/3", 0.3443], ["Zn", "1b", 0, 0, 0.5], ["Sb", "2d", "1/3", "2/3", 0.828], ["O", "3e", 0.5, 0, 0], ["O", "6i", 0.1707, 0.8293, 0.6772]], "relaxed_in": "r²SCAN", "starting_structure": "a calculated one from the Open Quantum Materials Database"}, "values": {"band_gap_eV": 1.93, "gap_type": "indirect", "valence_top_at": "A", "conduction_bottom_at": "Γ", "least_direct_gap_eV": 2.04, "least_direct_gap_at": "Γ", "band_gap_with_spin_orbit_eV": 1.92, "least_direct_gap_with_spin_orbit_eV": 2.0}, "ground_state": {"method": "r²SCAN", "program": "dft", "energy_above_hull_meV_per_atom": 0, "band_gap_eV": 0.98, "band_gap_with_spin_orbit_eV": 0.98, "magnetic_order": "none"}, "run_times": {"this_property": ["HSE06 single point with band energies (15 atoms, 100 k-points, bands at 3 k-points): 36 s on 16 vCPUs (AMD EPYC).", "HSE06 single point (15 atoms, 18 k-points): 8 s on 16 vCPUs (AMD EPYC).", "HSE06+SOC single point (15 atoms, 18 k-points): 42 s on 16 vCPUs (AMD EPYC).", "Together these used 23 vCPU-minutes."]}}